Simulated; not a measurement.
{"formula": "BeZnSn2As4", "space_group": "I-42m", "property": "orbital make-up of the electronic states", "method": {"name": "r²SCAN, with Löwdin's projections of the states", "program": "our DFT code", "known_error": "In our tests on 61 crystals, our DFT code and VASP agreed within 0.05 eV on a centre and 1 point on a share nine times in ten, but another choice of orbitals often changes a share by 10 to 60% of itself, and typically moves a centre by 0.1 eV, or by 0.3 for an early metal's d and 0.7 for a metal's p."}, "notes": ["Our DFT code projects the states on free atoms' orbitals, made orthogonal by Löwdin's method, and our own script averages over energy, so counts and shares are approximate.", "A shell's centre is the mean energy of the middle 80% of its filled states, over all its element's atoms, and its marks are the means around their 10% and 90% points. Its count includes its share of the bonds, so a formally empty shell has one too.", "In our tests against measurement (in arXiv:1505.05245 and arXiv:2007.11150), r²SCAN put the d states of Zn and Cd 1.6 to 3.2 eV too high.", "Energies are from the valence-band top, and states are counted down to −17 eV. A shell may have gaps between its marks, so its centre is a mean and needn't be a level. Weight in a distant band can pull a mark far out, and the centre too.", "The shares of the highest filled and the lowest empty state are means over any states that are degenerate with them. Those within 0.3 eV can differ, since a flatter band nearby can outweigh that state.", "The rest of the states lies in shells that aren't named, such as most elements' outer s, or in no orbital, as between the atoms. Most metals' empty p shells aren't projected on, so their neighbours' counts and shares take in part of that weight.", "These states are calculated without spin–orbit coupling, which would split Sn 5p.", "The remaining notes are on the crystal's structure and ground state.", "With spin–orbit coupling a gap in r²SCAN is usually too narrow, so it needn't be nearer the real one than the gap without."], "caution": "The crystal's structure or ground state is in some doubt; see the notes after the results.", "values": {"filled_shells": {"Zn 3d": {"electrons_per_atom": 10.0, "centre_eV": -6.93, "lower_mark_eV": -7.2, "upper_mark_eV": -6.6}, "Sn 5s": {"electrons_per_atom": 1.3, "centre_eV": -7.91, "lower_mark_eV": -12.1, "upper_mark_eV": -4.9}, "Sn 5p": {"electrons_per_atom": 2.2, "centre_eV": null, "lower_mark_eV": null, "upper_mark_eV": -1.5}, "As 4s": {"electrons_per_atom": 1.6, "centre_eV": -10.93, "lower_mark_eV": -12.2, "upper_mark_eV": -5.9}, "As 4p": {"electrons_per_atom": 3.8, "centre_eV": -2.86, "lower_mark_eV": -6.2, "upper_mark_eV": -0.9}}, "shares_within_0.3_eV_of_the_valence_band_top_percent": {"As 4p": 83, "Sn 5p": 9, "As 4s": 2, "Zn 3d": 2, "the rest": 5}, "shares_within_0.3_eV_of_the_conduction_band_bottom_percent": {"As 4p": 35, "Sn 5s": 33, "As 4s": 15, "Sn 5p": 6, "the rest": 10}, "shares_of_the_highest_filled_state_percent": {"As 4p": 88, "Sn 5p": 5, "Zn 3d": 1, "the rest": 5}, "shares_of_the_lowest_empty_state_percent": {"Sn 5s": 36, "As 4p": 32, "As 4s": 16, "Sn 5p": 4, "the rest": 11}}, "structure": {"cell": {"a": 5.781, "c": 11.359}, "sites": [["Be", "2a", 0, 0, 0], ["Zn", "2b", 0, 0, 0.5], ["Sn", "4d", 0, 0.5, 0.25], ["As", "8i", 0.2364, 0.2364, 0.1066]], "relaxed_in": "r²SCAN", "starting_structure": "a calculated one from the Alexandria database"}, "ground_state": {"method": "r²SCAN", "program": "our DFT code", "energy_above_hull_meV_per_atom": 4, "magnetic_order": "none"}, "notes_on_the_results": {"notes": ["Part of Sn 5p lies far down, among the s bands, which pull its lower mark down to −11.2 eV, and can pull its centre too, which comes out at −4.16 eV, so neither is given as a value.", "The remaining notes are on the crystal's structure and ground state.", "In r²SCAN, a gap as narrow as this crystal's is often half the real one, or less."]}, "run_times": {"this_property": ["Our DFT code, r²SCAN single point with density of states (8 atoms, 6×6×6 k-mesh, 11×11×11 k-mesh for the density of states): 18 s on 16 vCPUs (AMD EPYC)."]}}